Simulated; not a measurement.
{"formula": "Cs2PdCl2F4", "space_group": "I4/mmm", "property": "effective masses", "method": {"name": "r²SCAN without spin–orbit coupling or phonons, as the bare bands' conductivity masses, averaged over each edge's carriers at 300 K", "program": "The DFT code and BoltzTraP2 26.3.1"}, "notes": ["A carrier's mass is the harmonic mean over directions.", "The distance to the next band is the least at one k-point, among the states within 0.1 eV of the edge.", "Spin–orbit coupling splits a degenerate valence top, and can make the holes' density-of-states mass lighter.", "Coordinates of k are in the reciprocal axes of the conventional cell.", "The remaining notes are on the crystal's structure and ground state.", "In our tests on compounds of Rh, Ir, Pd, Pt or Au with oxygen or a halogen, the gap in r²SCAN was typically 30 to 50% narrower than HSE06's, which may itself be too wide."], "caution": "Some of these results are doubtful; see the notes after them.", "values": {"electron_mass_mₑ": 0.95, "electron_masses_by_direction_mₑ": {"in the ab plane": 4.2, "along c": 0.38}, "electron_density_of_states_mass_mₑ": 1.7, "effective_density_of_conduction_states_at_300_K_per_cm3": 5.6e+19, "conduction_bottom_at": "zone-boundary point k = (0, 0, 1)", "distance_to_the_next_conduction_band_eV": 0.71, "hole_mass_mₑ": 3.8, "hole_masses_by_direction_mₑ": {"in the ab plane": 3.9, "along c": 3.6}, "hole_density_of_states_mass_mₑ": 7.3, "effective_density_of_valence_states_at_300_K_per_cm3": 4.9e+20, "valence_top_at": "zone-boundary point k = (0, 0, 1)", "distance_to_the_next_valence_band_eV": 0.0}, "structure": {"cell": {"a": 7.044, "c": 8.231}, "sites": [["Cs", "4d", 0, 0.5, 0.25], ["Pd", "2a", 0, 0, 0], ["Cl", "4e", 0, 0, 0.2812], ["F", "8h", 0.194, 0.194, 0]], "relaxed_in": "r²SCAN", "starting_structure": "a calculated one, made by putting other elements into a structure from the Materials Project or the Crystallography Open Database and relaxing it with the learned potential PET-OMat"}, "ground_state": {"method": "r²SCAN", "program": "dft", "energy_above_hull_meV_per_atom": 21, "magnetic_order": "none"}, "notes_on_the_results": {"notes": ["Two bands meet at the valence top, to within 5 meV."], "on_the_method": {"known_error": "We have no test on bands as narrow as its holes', whose masses depend strongly on the functional, and whose real carriers often hop as small polarons."}}, "run_times": {"this_property": ["r²SCAN single point with band energies, 2 runs (9 atoms, 75 k-points): 13 s (bands at 40 k-points) and 19 s (bands at 73 k-points) on 4 vCPUs (Intel Xeon).", "r²SCAN single point with band energies, 4 runs (9 atoms, 75 k-points): from 8 s (bands at 253 k-points) to 16 s (bands at 320 k-points) on 16 vCPUs (Intel Xeon), summing to 49 s.", "BoltzTraP2, band interpolation and Boltzmann transport (9 atoms, 4 bands, 556 irreducible k-points): 16 s on 4 vCPUs (AMD EPYC).", "Together these used 16 vCPU-minutes."]}}